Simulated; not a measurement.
{"formula": "RbBiSnS3", "space_group": "P2_1/m", "property": "spin–orbit splittings at the band edges", "method": {"name": "r²SCAN with spin–orbit coupling", "program": "dft", "known_error": "In our tests on 11 semiconductors with no atom heavier than tellurium, r²SCAN's split-off energies were typically 5% under the measured ones (in Carrier and Wei, arXiv:cond-mat/0403409), while its gaps are usually too narrow, and its spin splittings have had only one test against measurement (Sakano et al., arXiv:1205.3005)."}, "notes": ["The bands, and so the gap, were made self-consistent with spin–orbit coupling, with no atom moved.", "The crystal has an inversion, which with time reversal keeps every level twofold, so no band's spins are split.", "Coordinates of k are in the reciprocal axes of the conventional cell.", "The remaining notes are on the crystal's structure and ground state.", "Without spin–orbit coupling, the gap in r²SCAN+rVV10 of a compound of Pb, Bi or Po can be far wider than the real one, as it is in PbTe and Bi₂Te₃.", "With spin–orbit coupling a gap in r²SCAN+rVV10 is usually too narrow, so it needn't be nearer the real one than the gap without."], "caution": "The crystal's structure or ground state is in some doubt; see the notes after the results.", "values": {"r²SCAN_gap_without_the_coupling_eV": 1.56, "r²SCAN_gap_with_the_coupling_eV": 1.2, "valence_top_at": "near k = (0.5, 0.09, 0)", "conduction_bottom_at": "zone-boundary point k = (0, 0, 0.5)", "valence_spin_splitting_meV": 0, "valence_spin_splitting_coefficient_α_eV_Å": 0, "conduction_spin_splitting_meV": 0, "conduction_spin_splitting_coefficient_α_eV_Å": 0}, "structure": {"cell": {"a": 7.904, "b": 3.993, "c": 11.703, "beta": 107.71}, "sites": [["Rb", "2e", 0.0866, 0.25, 0.1851], ["Bi", "2e", 0.5716, 0.25, 0.1514], ["Sn", "2e", 0.2906, 0.25, 0.5428], ["S", "2e", 0.2636, 0.25, 0.9507], ["S", "2e", 0.5664, 0.25, 0.7334], ["S", "2e", 0.8511, 0.25, 0.3727]], "relaxed_in": "r²SCAN+rVV10", "starting_structure": "a calculated one from the Alexandria database"}, "ground_state": {"method": "r²SCAN+rVV10", "program": "dft", "energy_above_hull_meV_per_atom": 34, "magnetic_order": "none"}, "notes_on_the_results": {"notes": ["Without the coupling, neither edge is a threefold level that lies clear of the other bands, so no split-off energy is given.", "The remaining notes are on the crystal's structure and ground state.", "The crystal's relaxation moved far from the starting structure."]}, "run_times": {"this_property": ["r²SCAN single point, 2 runs (12 atoms): 7 s (24 k-points) and 33 s (120 k-points) on 4 vCPUs.", "r²SCAN single point with band energies, 2 runs (12 atoms, 24 k-points): 6 s (bands at 89 k-points) and 6 s (bands at 48 k-points) on 16 vCPUs (AMD EPYC).", "r²SCAN single point with band energies, 2 runs (12 atoms, 24 k-points): 7 s (bands at 9 k-points) and 11 s (bands at 34 k-points) on 4 vCPUs (AMD EPYC).", "r²SCAN+SOC single point with band energies (12 atoms, 24 k-points, with a search for the band edges over many further k-points): 18 s on 16 vCPUs (AMD EPYC).", "Together these used 12 vCPU-minutes."]}}